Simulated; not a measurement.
{"formula": "Tl3ICl2", "space_group": "Immm", "property": "spin–orbit splittings at the band edges", "method": {"name": "r²SCAN with spin–orbit coupling", "program": "dft", "known_error": "In our tests on 11 semiconductors with no atom heavier than tellurium, r²SCAN's split-off energies were typically 5% under the measured ones (in Carrier and Wei, arXiv:cond-mat/0403409), while its gaps are usually too narrow, and its spin splittings have had only one test against measurement (Sakano et al., arXiv:1205.3005)."}, "notes": ["The bands, and so the gap, were made self-consistent with spin–orbit coupling, with no atom moved.", "The crystal has an inversion, which with time reversal keeps every level twofold, so no band's spins are split.", "Coordinates of k are in the reciprocal axes of the conventional cell.", "The remaining notes are on the crystal's structure and ground state.", "Without spin–orbit coupling, the gap in r²SCAN+rVV10 of a halide of Tl or Pb is typically about 10% too narrow.", "With spin–orbit coupling a gap in r²SCAN+rVV10 is usually too narrow, so it needn't be nearer the real one than the gap without."], "values": {"r²SCAN_gap_without_the_coupling_eV": 2.21, "r²SCAN_gap_with_the_coupling_eV": 1.95, "valence_top_at": "zone-boundary point k = (0.5, 0.5, 0)", "conduction_bottom_at": "zone-boundary point k = (0, 0.5, 0.5)", "valence_spin_splitting_meV": 0, "valence_spin_splitting_coefficient_α_eV_Å": 0, "conduction_spin_splitting_meV": 0, "conduction_spin_splitting_coefficient_α_eV_Å": 0}, "structure": {"cell": {"a": 4.66, "b": 6.638, "c": 13.762}, "sites": [["Tl", "2a", 0, 0, 0], ["Tl", "4i", 0, 0, 0.3137], ["I", "2d", 0.5, 0, 0.5], ["Cl", "4j", 0.5, 0, 0.1609]], "relaxed_in": "r²SCAN+rVV10", "starting_structure": "a calculated one from the Alexandria database"}, "ground_state": {"method": "r²SCAN+rVV10", "program": "dft", "energy_above_hull_meV_per_atom": 52, "magnetic_order": "none"}, "notes_on_the_results": {"notes": ["Without the coupling, neither edge is a threefold level that lies clear of the other bands, so no split-off energy is given."]}, "run_times": {"this_property": ["r²SCAN single point, 2 runs (6 atoms): 7 s (48 k-points) and 11 s (200 k-points) on 4 vCPUs (Intel Xeon).", "r²SCAN single point with band energies, 2 runs (6 atoms, 48 k-points): 10 s (bands at 36 k-points) and 15 s (bands at 80 k-points) on 4 vCPUs (Intel Xeon).", "r²SCAN+SOC single point with band energies (6 atoms, 48 k-points, with a search for the band edges over many further k-points): 7 s on 16 vCPUs (Intel Xeon).", "Together these used 4.7 vCPU-minutes."]}}